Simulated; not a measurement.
{"formula": "MgFeP4O12", "space_group": "C2/c", "property": "refractive index and optical absorption", "method": {"name": "r²SCAN+U by independent particles, moved to HSE06's gap, without excitons, local fields, phonons or spin–orbit coupling", "program": "dft", "known_error": "We have no test on magnets, and in our tests on 54 other crystals with direct gaps over 1.2 eV, it missed the refractive index measured below the gap by 3% on average."}, "notes": ["In a magnet one shift for all transitions is crude, and those within an ion's own shell, which colour many such crystals, are missing.", "The onsets share the error of HSE06's gap. In our tests on 44 magnetic insulators of 3d metals, HSE06 missed the measured gap, mostly an edge of absorption, by 0.7 eV on average, and was usually too wide.", "Coordinates of k are in the reciprocal axes of the conventional cell.", "The remaining notes are on the crystal's structure and ground state.", "In our tests on oxides, the gap in r²SCAN with a U missed measured ones by 0.5 eV on average, and was about as often too wide as too narrow.", "r²SCAN+U can choose the wrong magnetic order, or give one to a crystal that really has none."], "structure": {"cell": {"a": 11.86, "b": 8.301, "c": 10.035, "beta": 119.12}, "sites": [["Mg", "4e", 0, 0.5497, 0.25], ["Fe", "4c", 0.25, 0.25, 0], ["P", "8f", 0.01, 0.2392, 0.4784], ["P", "8f", 0.1965, 0.009, 0.6957], ["O", "8f", 0.0316, 0.379, 0.4044], ["O", "8f", 0.0436, 0.2638, 0.9143], ["O", "8f", 0.0787, 0.1113, 0.1501], ["O", "8f", 0.1428, 0.1426, 0.5647], ["O", "8f", 0.198, 0.4241, 0.8185], ["O", "8f", 0.2284, 0.0788, 0.8452]], "relaxed_in": "r²SCAN+U (U = 2.5 eV on Fe)", "starting_structure": "a calculated one from the Materials Project"}, "values": {"refractive_index_at_long_wavelengths": 1.62, "electronic_permittivity": 2.62, "refractive_index_at_589_nm": 1.63, "refractive_index_at_589_nm_by_polarisation": {"at 42° from a": 1.62, "along b": 1.63, "at 13° from c": 1.65}, "birefringence_at_long_wavelengths": 0.03, "birefringence_at_589_nm": 0.031, "abbe_number": 72, "onset_of_direct_absorption_at_1_per_μm_eV": 5.91, "onset_above_band_gap_eV": 1.42, "onset_of_direct_absorption_at_10_per_μm_eV": 7.6, "direct_absorption_at_589_nm_per_μm": 0, "efficiency_of_an_ideal_solar_cell_0.5_μm_thick_by_direct_absorption_percent": 0.0}, "ground_state": {"method": "r²SCAN+U", "program": "dft", "energy_above_hull_meV_per_atom": 0, "magnetic_order": "antiferromagnetic"}, "notes_on_the_results": {"notes": ["Every transition is moved up by 0.70 eV, which makes the least direct gap 4.49 eV, as in HSE06. That is also its band gap.", "The transition across r²SCAN+U's least direct gap, at the zone-boundary point k = (0.5, 0.5, −0.5), is forbidden or nearly so: its Kane energy 2|p|²/m is under 0.01 eV. No transition at that point up to 3.0 eV higher has a mean Kane energy of 1 eV.", "Direct absorption that is under 1 per μm, but can still matter in a thick piece, begins at the least direct gap of 4.49 eV.", "Some polarisation reaches 1 per μm at 5.90 eV, and at 6.77 eV all of them do, a spread of 0.87 eV. The first polarisation lies along c and the last along b, 90° apart. In between, the strongest absorption falls back to 0.11 per μm, at 6.39 eV.", "Up to 11 eV, the mean ε₂, smoothed, has a peak of 0.51 at 7.7 eV."]}, "run_times": {"this_property": ["HSE06 single point with band energies (36 atoms, 16 k-points, bands at 3 k-points, spin-polarised): 97 s on 16 vCPUs (AMD EPYC).", "r²SCAN+U single point with independent-particle optics, 2 runs (36 atoms, 100 k-points, spin-polarised): 2.1 min (1 k-point for the optics, 69 empty bands) and 32 min (108 empty bands) on 16 vCPUs (AMD EPYC).", "Together these used 9.4 vCPU-hours."]}}